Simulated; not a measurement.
{"formula": "TiO2", "space_group": "I4_1/amd", "property": "point defect", "of": {"defect": "Ta on Ti's site"}, "method": {"name": "HSE06 supercell at one k-point, with the atoms relaxed from where r²SCAN left them after a search in PBEsol, and corrected for its size, with r²SCAN's changes of energy in a larger supercell of 144 atoms", "program": "VASP 6.6.1, with our DFT code for the band gap and the permittivities, and pydefect 0.10.1 for the correction", "known_error": "Twenty donors' levels were 0.13 eV from measured ones on average, but the eight deeper than 0.1 eV were 0.3 off and the worst 1.2; those tests had no larger supercell and no relaxation in the hybrid."}, "notes": ["Charges from +1 to −1 were calculated, in a supercell of 72 atoms whose images lie 9.6 Å apart. There, at one mean-value k-point, away from Γ, VASP relaxed eight defect structures with PBEsol, and then, with r²SCAN, the best at each charge that the defect held. A relaxation stops, often at its first step in the second functional, once it is predicted to gain under 4 meV more in the first or 8 meV in the second, and that gain is counted. One that runs out of steps may have up to 50 meV left. The size correction (after Kumagai and Oba) uses a static permittivity of 27 to 57 by axis.", "Where Ta has a partly filled d or f shell, its levels are less sure, since its starting structures and spins are r²SCAN's, and a hybrid too can misplace such a shell.", "A DX centre isn't ruled out, since the search has missed that deep state of charge −1 in other such donors. Only the nearest neighbours are listed, so longer bonds may be left out.", "A shallow level's depth isn't the hybrid's own, since the model takes its mass and permittivity from the study in r²SCAN. In such a compound of Ti, HSE06's gap may be too wide as well as too narrow, and the levels' depths err with it.", "The remaining notes are on the crystal's structure and ground state.", "The gap in r²SCAN is typically 20 to 30% too narrow, by our tests."], "caution": "Some of these results are doubtful; see the notes after them.", "values": {"host_band_gap_eV": 3.67, "stable_charges": [1, 0], "transition_levels": [{"charges": "+1/0", "above_valence_band_eV": 3.67, "below_conduction_band_eV": 0.0, "kind": "shallow donor"}]}, "structure": {"origin_choice": 2, "cell": {"a": 3.778, "c": 9.583}, "sites": [["Ti", "4a", 0, 0.75, 0.125], ["O", "8e", 0, 0.25, 0.0823]], "relaxed_in": "r²SCAN", "starting_structure": "a measured one from the Crystallography Open Database"}, "ground_state": {"method": "r²SCAN", "program": "our DFT code", "energy_above_hull_meV_per_atom": 0, "magnetic_order": "none"}, "notes_on_the_results": {"notes": ["VASP then relaxed the perfect cell and two of the defect's structures in HSE06, on the same lattice. The perfect cell's atoms moved by up to 0.01 Å, which gained 0.03 eV, and the defect's structures were given the same moves beforehand. The valence-band top is the perfect cell's highest level, moved by r²SCAN's step from its k-point to the true top. The gap of 3.67 eV is HSE06's by our DFT code on r²SCAN's structure, plus the 0.03 eV by which relaxing widened it at the cell's k-point.", "With r²SCAN, VASP also relaxed the states that are stable or nearly so in a larger supercell, of 144 atoms whose images lie 12.2 Å apart, and corrected them likewise. That changed their energies by 0.00 eV at +1. HSE06 wasn't run in that cell, and its energies at those charges are given the same changes.", "As the Fermi level rises through the gap, the defect's charge goes from +1 to 0. (+1/0) is shallow: no deeper state of its electron was found, and a hydrogen-like model with a calculated band mass of 0.63 free-electron masses binds it by under 0.01 eV. No negative state was found to be stable in the gap.", "Counting from the valence-band top, the study from r²SCAN's energies, in HSE06's gap of 3.64 eV on r²SCAN's structure, has (+1/0) shallow, under 0.01 eV from the conduction-band bottom by a hydrogen-like model.", "At a charge of +1, it has 6 O at 1.95 to 2.00 Å, where Ti had 6 O at 1.93 to 1.98 Å.", "In HSE06 some of the charge is in a band at a charge of 0, so that state is left out.", "The defect's own relaxation in HSE06 gained 0.00 eV at +1.", "These further numbers aren't settled. A state at a charge of 0 isn't counted, since some of the charge is in a band. If it is counted, then by HSE06's own states, at +1 and 0, (+1/0) lies 0.17 eV inside the conduction band. The energy of so spread an electron depends on the cell. At its one k-point, the perfect crystal's lowest empty level lies 0.39 eV above the conduction-band bottom, and the electron gains up to 0.16 eV by exchange with itself."]}, "run_times": {"this_property": ["Our DFT code, r²SCAN single point (6 atoms, 147 k-points): 3 s on 4 vCPUs (AMD EPYC).", "Our DFT code, HSE06 single point with band energies (6 atoms, 147 k-points, bands at 5 k-points): 23 s on 16 vCPUs (AMD EPYC).", "Our DFT code, r²SCAN single point with band energies (6 atoms, 243 k-points, bands at 4 k-points): 7 s on 4 vCPUs (AMD EPYC).", "Our DFT code, r²SCAN DFPT Γ-point phonons, permittivity and Born charges with their ground state (6 atoms, 200 k-points, further k-points of its own for the field's response): 23 s on 4 vCPUs (Intel Xeon).", "pydefect, finite-size charge corrections, 10 runs: 2 to 3 s each on 4 vCPUs, summing to 22 s.", "Its runs, timed or not, include those on the perfect crystal, and the semilocal search for the defect's structures."]}}